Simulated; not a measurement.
{"formula": "C18H42N4O4", "space_group": "P-1", "property": "band gap under pressure", "method": {"name": "r²SCAN+rVV10, from cells of slightly less and more volume with the shape and atoms relaxed, at 0 K", "program": "dft", "known_error": "In our tests of r²SCAN on nine mostly stiff crystals without moments, the gap's dE/d ln V was on average 1.0 eV from the measured one and its dE/dP 7 meV per GPa, though a soft crystal's error per GPa can be many times that."}, "notes": ["Its molecules, chains or layers are only weakly bound to one another, so the modulus, and any slope per GPa, is rough.", "The remaining notes are on the crystal's structure and ground state.", "In a crystal of molecules, the gap in r²SCAN+rVV10 was typically 35 to 45% narrower than by G₀W₀ in our tests."], "caution": "Some of these results are doubtful; see the notes after them.", "structure": {"cell": {"a": 5.106, "b": 7.295, "c": 14.645, "alpha": 105, "beta": 93.25, "gamma": 104.41}, "sites": [["C", "2i", -0.0034, 0.1119, 0.2813], ["C", "2i", 0.0687, 0.2502, 0.2189], ["C", "2i", 0.1656, 0.669, 0.8036], ["C", "2i", 0.1525, 0.8822, 0.3623], ["C", "2i", 0.2266, 0.024, 0.3018], ["C", "2i", 0.3084, 0.6563, 0.4462], ["C", "2i", 0.3829, 0.7963, 0.3848], ["C", "2i", 0.4627, 0.4305, 0.5309], ["C", "2i", 0.4738, 0.7709, 0.065], ["H", "2i", 0.0278, 0.2378, 0.6747], ["H", "2i", 0.058, 0.8088, 0.6512], ["H", "2i", 0.0913, 0.9583, 0.4292], ["H", "2i", 0.1256, 0.1712, 0.152], ["H", "2i", 0.1264, 0.5365, 0.4106], ["H", "2i", 0.1367, 0.6425, 0.9322], ["H", "2i", 0.1862, 1.0077, 0.7535], ["H", "2i", 0.112, 0.1825, 0.943], ["H", "2i", 0.2112, 0.5748, 0.7387], ["H", "2i", 0.2472, 0.3734, 0.2541], ["H", "2i", 0.2496, 0.7349, 0.5131], ["H", "2i", 0.2816, 0.9464, 0.2341], ["H", "2i", 0.2782, 0.0416, 0.9937], ["H", "2i", 0.2806, 0.3107, 0.4955], ["H", "2i", 0.2735, 0.5734, 0.1286], ["H", "2i", 0.3504, 0.7901, 0.8343], ["H", "2i", 0.4092, 0.143, 0.3377], ["H", "2i", 0.3785, 0.4147, 0.8745], ["H", "2i", 0.4043, 0.51, 0.5977], ["H", "2i", 0.4432, 0.7195, 0.3179], ["H", "2i", 0.4365, 0.0833, 0.5789], ["O", "2i", 0.1036, 0.55, 0.8679], ["O", "2i", 0.262, 0.8181, 0.0415], ["N", "2i", 0.2866, 0.151, 0.9617], ["N", "2i", 0.462, 0.6422, 0.1165]], "relaxed_in": "r²SCAN+rVV10", "starting_structure": "a measured one from the Crystallography Open Database"}, "values": {"gap_slope_with_pressure_meV_per_GPa": 4.2, "gap_slope_with_log_volume_eV": -0.06, "least_direct_gap_slope_with_log_volume_eV": -0.06, "hydrostatic_bulk_modulus_GPa": 13.5}, "ground_state": {"method": "r²SCAN+rVV10", "program": "dft", "energy_above_hull_meV_per_atom": 53, "band_gap_eV": 6.03, "magnetic_order": "none"}, "notes_on_the_results": {"notes": ["With 2% less and more volume (steps of 0.02 in ln V), and the shape and atoms relaxed, the pressure changes by +0.29 and −0.24 GPa, which is a bulk modulus of 13.5 GPa. Each 1% of volume changes a by 0.21%, b by 0.16% and c by 0.38%, and the angles too.", "The r²SCAN+rVV10 gap changes by 0 meV when squeezed and by −2 meV when stretched, so dE/d ln V is −0.06 eV and dE/dP is 4.2 meV per GPa. The two sides differ, so that slope is rough.", "The least direct gap changes by −1 meV when squeezed and by −3 meV when stretched, so its dE/d ln V is −0.06 eV and its dE/dP is 4.3 meV per GPa. The two sides differ, so that slope is rough.", "A slope of under 1 eV in the volume is within the method's error, so even its sign is unsure.", "The remaining notes are on the crystal's structure and ground state.", "Its volume ends 8% smaller than in the measured structure from which it began. The calculation leaves out thermal and zero-point expansion."]}, "run_times": {"this_property": ["r²SCAN+rVV10 relaxation in a fixed cell, 11 runs (68 atoms, 96 k-points): from 42 s (7 steps) to 2.9 min (8 steps) on 16 vCPUs, summing to 16 min.", "r²SCAN+rVV10 single point with band energies, 3 runs (68 atoms, 24 k-points): from 25 s to 47 s (both of those: bands at 58 k-points) on 16 vCPUs (Intel Xeon), summing to 1.7 min.", "Together these used 4.8 vCPU-hours."]}}